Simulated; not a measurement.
{"formula": "MgSiO3", "space_group": "C2/c", "property": "phonon spectrum", "method": {"name": "harmonic phonons by finite displacements in r²SCAN", "program": "The DFT code for the forces and phonopy 4.13 for the interpolation, with our own scripts for the force constants and sums", "known_error": "In our tests of r²SCAN on insulators without moments, the highest optical frequency at Γ, without any longitudinal shift, was typically 1.3% from the measured one (91 crystals) and the entropy at 298 K 1.2% (62), with nine in ten within about 6 and 4%, but one soft polar mode was 30% too low."}, "notes": ["The force constants are from frozen waves at 6 distinct wavevectors, on a superlattice that is at least 10 Å across.", "The LO–TO splitting is from Born charges and ε∞ found by perturbation theory with r²SCAN.", "The optical frequencies at Γ are without the shift of the longitudinal modes.", "The sums over the modes are given whether or not the crystal survives to each temperature, and leave out anharmonicity and thermal expansion.", "An instability between the calculated wavevectors could be missed, as could a weak one to a uniform strain.", "The Debye temperature is that of a Debye spectrum with the same mean frequency, and can lie far from the usual one, which rests on the sound waves.", "The dispersion's lines are in the reciprocal axes of the conventional cell, and run from Γ up to the wave that doubles the primitive cell. A point with * is interpolated, which is least sure for the lowest branches, and can make a real mode imaginary. At ζ = 0 the longitudinal modes have their shift for that direction.", "Wavevectors q are in the reciprocal axes of the conventional cell.", "The remaining notes are on the crystal's structure and ground state.", "The gap in r²SCAN is typically 20 to 30% too narrow, by our tests."], "structure": {"cell": {"a": 10.064, "b": 8.719, "c": 5.309, "beta": 112.5}, "sites": [["Mg", "4e", 0, 0.0976, 0.25], ["Mg", "4e", 0, 0.7378, 0.25], ["Si", "8f", 0.2081, 0.4097, 0.2039], ["O", "8f", 0.1183, 0.0931, 0.6647], ["O", "8f", 0.1222, 0.2521, 0.1579], ["O", "8f", 0.1513, 0.4709, 0.8827]], "relaxed_in": "r²SCAN", "starting_structure": "a calculated one from the Materials Project"}, "values": {"has_imaginary_modes": false, "highest_frequency_cm-1": 1159, "optical_frequencies_at_gamma_cm-1": [118, 142, 164, 181, 196, 207, 213, 236, 243, 262, 274, 288, 288, 309, 309, 321, 327, 328, 331, 345, 346, 360, 360, 365, 378, 387, 397, 409, 413, 448, 449, 464, 482, 487, 493, 504, 516, 537, 543, 555, 571, 639, 671, 733, 750, 896, 897, 938, 940, 951, 1006, 1011, 1023, 1039, 1055, 1057, 1077], "highest_longitudinal_frequency_at_gamma_cm-1": 1147, "frequencies_at_zone_boundary_cm-1": {"q = (1, 0, 0)": [87, 106, 122, 149, 151, 181, 192, 194, 210, 215, 217, 217, 244, 266, 276, 283, 294, 303, 314, 316, 321, 341, 343, 347, 367, 369, 380, 404, 421, 424, 429, 445, 447, 454, 464, 473, 487, 491, 516, 519, 533, 535, 545, 564, 664, 669, 717, 766, 919, 926, 936, 940, 952, 1006, 1010, 1029, 1031, 1046, 1059, 1159], "q = (1/2, 1/2, 0)": [90, 110, 111, 124, 141, 155, 187, 195, 211, 231, 233, 233, 250, 255, 258, 274, 289, 301, 316, 330, 337, 348, 355, 355, 359, 369, 377, 382, 394, 404, 435, 443, 443, 455, 462, 481, 488, 492, 518, 523, 538, 542, 556, 573, 640, 675, 727, 759, 908, 910, 939, 939, 978, 987, 1019, 1034, 1038, 1050, 1070, 1144], "q = (1/2, 1/2, 1/2)": [109, 128, 142, 170, 179, 181, 204, 208, 222, 232, 244, 252, 255, 271, 283, 295, 298, 307, 309, 310, 314, 321, 333, 345, 354, 364, 380, 387, 393, 412, 416, 422, 439, 443, 451, 466, 470, 500, 510, 515, 556, 571, 576, 585, 667, 678, 706, 709, 908, 920, 946, 952, 994, 1006, 1025, 1026, 1049, 1051, 1081, 1094], "q = (1, 0, 1/2)": [116, 116, 167, 167, 190, 190, 212, 212, 221, 221, 247, 247, 256, 256, 287, 287, 304, 304, 307, 307, 324, 324, 333, 333, 352, 352, 397, 397, 410, 410, 426, 426, 443, 443, 461, 461, 476, 476, 511, 511, 568, 568, 579, 579, 659, 659, 711, 711, 918, 918, 941, 941, 1001, 1001, 1033, 1033, 1045, 1045, 1092, 1092], "q = (0, 0, 1/2)": [134, 134, 148, 148, 166, 166, 204, 204, 222, 222, 252, 252, 262, 262, 288, 288, 302, 302, 310, 310, 324, 324, 336, 336, 356, 356, 369, 369, 396, 396, 420, 420, 452, 452, 456, 456, 474, 474, 524, 524, 554, 554, 598, 598, 677, 677, 705, 705, 918, 918, 947, 947, 994, 994, 1033, 1033, 1058, 1058, 1077, 1077]}, "dispersion_cm-1": {"(ζ, 0, 0)": {"ζ = 0": [0, 0, 0, 118, 142, 165, 181, 196, 207, 213, 236, 245, 262, 274, 288, 288, 309, 321, 321, 327, 328, 331, 345, 345, 360, 365, 378, 387, 389, 409, 413, 438, 448, 451, 464, 487, 492, 493, 504, 517, 537, 555, 567, 571, 647, 671, 733, 750, 896, 897, 938, 940, 1002, 1005, 1011, 1023, 1039, 1055, 1077, 1133], "ζ = 1/2*": [71, 73, 117, 148, 149, 156, 160, 189, 206, 213, 236, 242, 262, 264, 276, 280, 295, 298, 311, 320, 321, 333, 354, 356, 365, 370, 381, 400, 406, 416, 427, 442, 443, 457, 462, 483, 483, 491, 510, 525, 529, 538, 560, 568, 649, 678, 724, 760, 907, 910, 939, 940, 976, 1008, 1010, 1024, 1042, 1043, 1071, 1148], "ζ = 1": [87, 106, 122, 149, 151, 181, 192, 194, 210, 215, 217, 217, 244, 266, 276, 283, 294, 303, 314, 316, 321, 341, 343, 347, 367, 369, 380, 404, 421, 424, 429, 445, 447, 454, 464, 473, 487, 491, 516, 519, 533, 535, 545, 564, 664, 669, 717, 766, 919, 926, 936, 940, 952, 1006, 1010, 1029, 1031, 1046, 1059, 1159]}, "(0, ζ, 0)": {"ζ = 0": [0, 0, 0, 118, 142, 164, 181, 196, 207, 227, 236, 243, 262, 274, 288, 302, 309, 309, 321, 328, 331, 342, 345, 354, 360, 360, 365, 378, 388, 397, 409, 422, 448, 449, 476, 482, 493, 504, 517, 537, 543, 555, 559, 571, 639, 671, 733, 751, 897, 924, 938, 940, 951, 1011, 1023, 1031, 1039, 1055, 1057, 1147], "ζ = 1/2*": [84, 92, 117, 134, 142, 148, 187, 196, 202, 219, 234, 235, 248, 260, 275, 283, 302, 303, 316, 333, 339, 344, 346, 349, 366, 366, 370, 384, 390, 418, 422, 436, 438, 456, 477, 477, 485, 493, 519, 534, 538, 547, 553, 561, 648, 672, 727, 759, 906, 925, 938, 939, 950, 1009, 1018, 1034, 1041, 1048, 1054, 1151], "ζ = 1": [87, 106, 122, 149, 151, 181, 192, 194, 210, 215, 217, 217, 244, 266, 276, 283, 294, 303, 314, 316, 321, 341, 343, 347, 367, 369, 380, 404, 421, 424, 429, 445, 447, 454, 464, 473, 487, 491, 516, 519, 533, 535, 545, 564, 664, 669, 717, 766, 919, 926, 936, 940, 952, 1006, 1010, 1029, 1031, 1046, 1059, 1159]}, "(0, 0, ζ)": {"ζ = 0": [0, 0, 0, 118, 142, 164, 181, 196, 207, 213, 236, 244, 262, 274, 288, 288, 309, 309, 321, 327, 328, 331, 345, 346, 360, 362, 365, 378, 387, 398, 409, 413, 448, 454, 464, 487, 493, 504, 517, 537, 543, 555, 571, 596, 663, 671, 733, 750, 896, 897, 938, 951, 1005, 1011, 1023, 1027, 1039, 1055, 1077, 1097], "ζ = 1/4*": [81, 83, 139, 141, 166, 178, 195, 204, 207, 222, 228, 234, 248, 275, 279, 282, 287, 290, 321, 321, 324, 331, 341, 356, 365, 371, 371, 377, 394, 401, 410, 427, 442, 447, 462, 469, 484, 495, 517, 546, 546, 557, 561, 604, 654, 681, 714, 740, 903, 916, 930, 966, 987, 1008, 1020, 1034, 1047, 1061, 1073, 1090], "ζ = 1/2": [134, 134, 148, 148, 166, 166, 204, 204, 222, 222, 252, 252, 262, 262, 288, 288, 302, 302, 310, 310, 324, 324, 336, 336, 356, 356, 369, 369, 396, 396, 420, 420, 452, 452, 456, 456, 474, 474, 524, 524, 554, 554, 598, 598, 677, 677, 705, 705, 918, 918, 947, 947, 994, 994, 1033, 1033, 1058, 1058, 1077, 1077]}}, "density_of_states": {"bin_width_cm-1": 100, "percent_of_modes": [1, 11, 16, 19, 15, 10, 4, 3, 0, 8, 10, 1]}, "mean_frequency_cm-1": 497, "mean_frequency_by_element_cm-1": {"Mg": 326, "Si": 597, "O": 522}, "debye_temperature_of_the_mean_frequency_K": 954, "widest_gap_cm-1": 129, "branch_groups": [{"branches": 44, "range_cm-1": [0, 614], "kinetic_energy_percent": {"O": 58, "Mg": 27, "Si": 15}}, {"branches": 4, "range_cm-1": [627, 766], "kinetic_energy_percent": {"Si": 50, "O": 47}}, {"branches": 12, "range_cm-1": [895, 1159], "kinetic_energy_percent": {"O": 70, "Si": 29}}], "zero_point_energy_meV_per_atom": 92.5, "vibrational_free_energy_meV_per_atom": {"50 K": 92, "100 K": 92, "200 K": 87, "298 K": 76, "600 K": 11, "1000 K": -126}, "vibrational_entropy_J_per_K_mol_atoms": {"50 K": 0.4, "100 K": 2.2, "200 K": 7.9, "298 K": 13.4, "600 K": 26.8, "1000 K": 38.5}, "isochoric_heat_capacity_J_per_K_mol_atoms": {"50 K": 1.1, "100 K": 4.8, "200 K": 11.8, "298 K": 16.1, "600 K": 21.7, "1000 K": 23.6}, "isochoric_specific_heat_at_298_K_J_per_g_K": 0.801, "mean_on_site_force_constant_N_per_m": {"Mg": 173, "Si": 757, "O": 340}, "rms_displacement_along_one_axis_at_298_K_Å": {"Mg": 0.074, "Si": 0.062, "O": 0.079}, "rms_displacement_along_one_axis_at_0_K_Å": {"Mg": 0.05, "Si": 0.04, "O": 0.054}, "rms_displacement_by_axis_at_298_K_Å": {"Mg": {"a": 0.079, "b": 0.076, "c": 0.069}, "Si": {"a": 0.06, "b": 0.066, "c": 0.06}, "O": {"a": 0.079, "b": 0.085, "c": 0.076}}}, "measured": ["Measured on MgSiO3 (enstatite, Pbca): Debye temperature 731 K (298 K, from elastic constants, from room-temperature elastic moduli).", "Measured on MgSiO3 (Pbca): Debye temperature 732 K (single crystal, from elastic constants, mean sound speed from measured single-crystal elastic constants).", "Measured on MgSiO3 (pyroxene): heat capacity 19.62 cal/(mol K) (300 K).", "Measured on MgSiO3 (enstatite, Pbca): heat capacity 82.1 J/(mol K) (298 K).", "Measured on MgSiO3 (phase not stated): heat capacity 19.55 cal/(mol K), or 16.36 J/(K·mol of atoms).", "Measured on MgSiO3 (R-3): highest zone-centre phonon 802 cm⁻¹ (powder, 293 K, Raman spectroscopy).", "Measured on MgSiO3 (enstatite, Pbca): standard entropy 67.9 J/(mol K) (298 K).", "Measured on MgSiO3 (I): standard entropy 67.77 J/(mol K) (298.15 K).", "Measured on MgSiO3 (Pbca): standard entropy 66.17 J/(mol K) (298 K)."], "ground_state": {"method": "r²SCAN", "program": "dft", "energy_above_hull_meV_per_atom": 7, "magnetic_order": "none"}, "notes_on_the_results": {"notes": ["The zone's boundary is listed only where a wave doubles the cell. The softest mode there has 63% of its kinetic energy on O, 25% on Si and 12% on Mg. O moves furthest.", "The remaining notes are on the crystal's structure and ground state.", "The crystal lies 7 meV per atom above another structure of this formula, a measured one (COD 1548551) in space group P2_1/c."]}, "run_times": {"this_property": ["r²SCAN single point, 33 runs (20 atoms, 64 k-points): 15 to 27 s each on 4 vCPUs (AMD EPYC), summing to 11 min.", "r²SCAN single point, 106 runs (40 atoms, 32 k-points): 10 to 19 s each on 16 vCPUs (AMD EPYC), summing to 24 min.", "r²SCAN DFPT permittivity and Born charges with their ground state (20 atoms, 45 k-points, further k-points of its own for the field's response): 19 s on 4 vCPUs (AMD EPYC 9R45).", "phonopy, phonon spectrum and thermal properties from given force constants (20 atoms): 8 s on 4 vCPUs (AMD EPYC).", "phonopy, phonon density of states from given force constants (20 atoms): 4 s on 4 vCPUs (AMD EPYC).", "phonopy, phonon dispersion from given force constants (20 atoms): 2 s on 4 vCPUs (AMD EPYC).", "Together these used 7.2 vCPU-hours."]}}